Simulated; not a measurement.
{"formula": "Cs2AgInBr6", "space_group": "Fm-3m", "property": "spin–orbit splittings at the band edges", "method": {"name": "r²SCAN with spin–orbit coupling", "program": "dft", "known_error": "In our tests on 11 semiconductors with no atom heavier than tellurium, r²SCAN's split-off energies were typically 5% under the measured ones (in Carrier and Wei, arXiv:cond-mat/0403409), while its gaps are usually too narrow, and its spin splittings have had only one test against measurement (Sakano et al., arXiv:1205.3005)."}, "notes": ["The bands, and so the gap, were made self-consistent with spin–orbit coupling, with no atom moved.", "The crystal has an inversion, which with time reversal keeps every level twofold, so no band's spins are split.", "The remaining notes are on the crystal's structure and ground state.", "r²SCAN+rVV10 puts Cu's and Ag's filled d levels too high, so such a compound's gap is typically 1 to 2 eV too narrow, and can close."], "values": {"r²SCAN_gap_without_the_coupling_eV": 0.71, "r²SCAN_gap_with_the_coupling_eV": 0.69, "valence_top_at": "Γ", "conduction_bottom_at": "Γ", "valence_spin_splitting_meV": 0, "valence_spin_splitting_coefficient_α_eV_Å": 0, "conduction_spin_splitting_meV": 0, "conduction_spin_splitting_coefficient_α_eV_Å": 0}, "measured": ["Measured: optical gap 2.36 eV (powder, diffuse reflectance)."], "structure": {"cell": {"a": 10.959}, "sites": [["Cs", "8c", 0.25, 0.25, 0.25], ["Ag", "4a", 0, 0, 0], ["In", "4b", 0.5, 0.5, 0.5], ["Br", "24e", 0.255, 0, 0]], "relaxed_in": "r²SCAN+rVV10", "starting_structure": "a calculated one from the Materials Project"}, "ground_state": {"method": "r²SCAN+rVV10", "program": "dft", "energy_above_hull_meV_per_atom": 0, "magnetic_order": "none"}, "notes_on_the_results": {"notes": ["Without the coupling, neither edge is a threefold level that lies clear of the other bands, so no split-off energy is given."]}, "run_times": {"this_property": ["r²SCAN single point, 2 runs (10 atoms): 6 s (3×3×3 k-mesh) and 9 s (5×5×5 k-mesh) on 4 vCPUs (Intel Xeon).", "r²SCAN single point with band energies, 2 runs (10 atoms, 4×4×4 k-mesh): 8 s (bands at 2 k-points) and 14 s (bands at 32 k-points) on 4 vCPUs (Intel Xeon).", "r²SCAN+SOC single point with band energies (10 atoms, 4×4×4 k-mesh, with a search for the band edges over many further k-points): 17 s on 16 vCPUs (Intel Xeon).", "Together these used 7.0 vCPU-minutes."]}}